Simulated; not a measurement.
{"material": "amorphous SrO on GaN", "family": "amorphous insulators on GaN and silicon carbide", "design": {"channel": "GaN", "host": "Sr", "guest": null, "share": 0.2, "nitrogen": 0}, "what": "one periodic stack of amorphous SrO and GaN(0001), with two interfaces", "formula": "Ga120Sr53H18N120O62", "method": "Quenched from the melt with the learned potential PET-MAD, and partly relaxed in r²SCAN with the channel's inner planes held. The barriers use this stack's line-up, HSE06 edges for the channel, and dielectric-dependent PBE0 edges for the vibrating glass. The channel is two mirrored halves, whose backs are capped with hydrogen and face each other across a gap.", "check_against_measurements": {"summary": "Barriers for holes were compared with 18 photoemission values from three groups, mostly of simple oxides on GaN. A change of insulator within one group's values was 0.63 eV off, against 1.03 eV for predicting no change, but among the metal oxides alone it was hardly better than predicting no change. Barriers for electrons failed the same check (1.6 eV off, no better than no change), and oxynitrides, the interface's own dipole and the other properties are unchecked.", "properties": {"barrier for holes": {"bar": "missed, with an error in a change of 0.63 eV, where 0.5 was allowed and predicting no change gives 1.03", "least_change_taken_as_resolved": "0.65 eV"}}, "failed": {"barrier for electrons": "an error in a change of 1.63 eV, against a bar of 0.50 and 1.60 for predicting no change"}}, "known_limit": "Against 12 measured cases on GaN and SiC, ten of this method's conduction edges were within about 0.8 eV, as often high as low. MgO's was about 3 eV too low, and that of an oxide of Al and Ti 1.5 eV too high. So a change in the barrier for electrons between insulators was no better than predicting none.", "caveats": ["By our own rule, a cell is partly crystallised if its cations' strongest Bragg peak is over half a perfect crystal's. Glassy ones have 0.15 to 0.4 of it, and some lie between.", "The hybrid's gaps of these glasses can miss those of real films by about 2 eV either way. Silica's is 9.9 eV against a measured 8.9 (Afanas'ev and Stesmans, 2000), and MgO's barriers on GaN are 2.3 eV for holes and 0.1 for electrons, against a measured 1.2 and 2.8 (Supardan and colleagues, 2019)."], "quench_ps": 13.8, "partly_crystallised": false, "strongest_bragg_peak_of_the_cations": 0.409, "barriers_ev": {"electrons": 0.734, "holes": 0.237}, "r2scan_gap_at_one_k_point_ev": 1.626, "largest_force_left_ev_angstrom": 0.333, "structure_from_learned_potential": {"lattice_angstrom": [[9.567, 5.524, 0.0], [-9.567, 5.524, 0.0], [0.0, 0.0, 53.353]], "sites_fractional": [["Ga", 0.0, 0.5142, 0.5277], ["Ga", 0.1816, 0.8434, 0.5292], ["Ga", 0.9935, 0.998, 0.5202], ["Ga", 0.1628, 0.3346, 0.5186], ["Ga", 0.3268, 0.6576, 0.5282], ["Ga", 0.3343, 0.1716, 0.5285], ["Ga", 0.5075, 0.5043, 0.5284], ["Ga", 0.6797, 0.8341, 0.5278], ["Ga", 0.5155, 0.9939, 0.5284], ["Ga", 0.6634, 0.3306, 0.529], ["Ga", 0.8365, 0.665, 0.5187], ["Ga", 0.8442, 0.1765, 0.5274], ["N", 0.1704, 0.6743, 0.5146], ["N", 0.3469, 0.0084, 0.5158], ["N", 0.1634, 0.1647, 0.5135], ["N", 0.3365, 0.497, 0.5141], ["N", 0.5031, 0.8213, 0.5154], ["N", 0.5001, 0.3358, 0.5151], ["N", 0.67, 0.6668, 0.513], ["N", 0.8329, 0.0056, 0.5129], ["N", 0.6736, 0.1685, 0.5152], ["N", 0.828, 0.4946, 0.5128], ["N", 0.0067, 0.8359, 0.5147], ["N", 0.0029, 0.3474, 0.5132], ["Ga", 0.1674, 0.6677, 0.4781], ["Ga", 0.3365, 0.0015, 0.4788], ["Ga", 0.1686, 0.1665, 0.476], ["Ga", 0.3366, 0.5027, 0.477], ["Ga", 0.4999, 0.8319, 0.4784], ["Ga", 0.5008, 0.334, 0.4785], ["Ga", 0.6646, 0.6665, 0.4766], ["Ga", 0.8307, 0.0006, 0.4765], ["Ga", 0.6666, 0.1667, 0.4784], ["Ga", 0.832, 0.4961, 0.4765], ["Ga", 0.0031, 0.8337, 0.4762], ["Ga", 0.9976, 0.3349, 0.4766], ["N", 0.0, 0.5, 0.4652], ["N", 0.1667, 0.8333, 0.4652], ["N", 0.0, 0.0, 0.4652], ["N", 0.1667, 0.3333, 0.4652], ["N", 0.3333, 0.6667, 0.4652], ["N", 0.3333, 0.1667, 0.4652], ["N", 0.5, 0.5, 0.4652], ["N", 0.6667, 0.8333, 0.4652], ["N", 0.5, 0.0, 0.4652], ["N", 0.6667, 0.3333, 0.4652], ["N", 0.8333, 0.6667, 0.4652], ["N", 0.8333, 0.1667, 0.4652], ["Ga", 0.0, 0.5, 0.4285], ["Ga", 0.1667, 0.8333, 0.4285], ["Ga", 0.0, 0.0, 0.4285], ["Ga", 0.1667, 0.3333, 0.4285], ["Ga", 0.3333, 0.6667, 0.4285], ["Ga", 0.3333, 0.1667, 0.4285], ["Ga", 0.5, 0.5, 0.4285], ["Ga", 0.6667, 0.8333, 0.4285], ["Ga", 0.5, 0.0, 0.4285], ["Ga", 0.6667, 0.3333, 0.4285], ["Ga", 0.8333, 0.6667, 0.4285], ["Ga", 0.8333, 0.1667, 0.4285], ["N", 0.1667, 0.6667, 0.4165], ["N", 0.3333, 1.0, 0.4165], ["N", 0.1667, 0.1667, 0.4165], ["N", 0.3333, 0.5, 0.4165], ["N", 0.5, 0.8333, 0.4165], ["N", 0.5, 0.3333, 0.4165], ["N", 0.6667, 0.6667, 0.4165], ["N", 0.8333, 1.0, 0.4165], ["N", 0.6667, 0.1667, 0.4165], ["N", 0.8333, 0.5, 0.4165], ["N", 0.0, 0.8333, 0.4165], ["N", 1.0, 0.3333, 0.4165], ["Ga", 0.1667, 0.6667, 0.3798], ["Ga", 0.3333, 1.0, 0.3798], ["Ga", 0.1667, 0.1667, 0.3798], ["Ga", 0.3333, 0.5, 0.3798], ["Ga", 0.5, 0.8333, 0.3798], ["Ga", 0.5, 0.3333, 0.3798], ["Ga", 0.6667, 0.6667, 0.3798], ["Ga", 0.8333, 1.0, 0.3798], ["Ga", 0.6667, 0.1667, 0.3798], ["Ga", 0.8333, 0.5, 0.3798], ["Ga", 0.0, 0.8333, 0.3798], ["Ga", 1.0, 0.3333, 0.3798], ["N", 0.0, 0.5, 0.3679], ["N", 0.1667, 0.8333, 0.3679], ["N", 0.0, 0.0, 0.3679], ["N", 0.1667, 0.3333, 0.3679], ["N", 0.3333, 0.6667, 0.3679], ["N", 0.3333, 0.1667, 0.3679], ["N", 0.5, 0.5, 0.3679], ["N", 0.6667, 0.8333, 0.3679], ["N", 0.5, 0.0, 0.3679], ["N", 0.6667, 0.3333, 0.3679], ["N", 0.8333, 0.6667, 0.3679], ["N", 0.8333, 0.1667, 0.3679], ["Ga", 0.0, 0.5, 0.3312], ["Ga", 0.1667, 0.8333, 0.3312], ["Ga", 0.0, 0.0, 0.3312], ["Ga", 0.1667, 0.3333, 0.3312], ["Ga", 0.3333, 0.6667, 0.3312], ["Ga", 0.3333, 0.1667, 0.3312], ["Ga", 0.5, 0.5, 0.3312], ["Ga", 0.6667, 0.8333, 0.3312], ["Ga", 0.5, 0.0, 0.3312], ["Ga", 0.6667, 0.3333, 0.3312], ["Ga", 0.8333, 0.6667, 0.3312], ["Ga", 0.8333, 0.1667, 0.3312], ["N", 0.1667, 0.6667, 0.3192], ["N", 0.3333, 1.0, 0.3192], ["N", 0.1667, 0.1667, 0.3192], ["N", 0.3333, 0.5, 0.3192], ["N", 0.5, 0.8333, 0.3192], ["N", 0.5, 0.3333, 0.3192], ["N", 0.6667, 0.6667, 0.3192], ["N", 0.8333, 1.0, 0.3192], ["N", 0.6667, 0.1667, 0.3192], ["N", 0.8333, 0.5, 0.3192], ["N", 0.0, 0.8333, 0.3192], ["N", 1.0, 0.3333, 0.3192], ["H", 0.3333, 1.0, 0.3001], ["H", 0.1667, 0.1667, 0.3001], ["H", 0.3333, 0.5, 0.3001], ["H", 0.5, 0.8333, 0.3001], ["H", 0.6667, 0.6667, 0.3001], ["H", 0.6667, 0.1667, 0.3001], ["H", 0.8333, 0.5, 0.3001], ["H", 0.0, 0.8333, 0.3001], ["H", 1.0, 0.3333, 0.3001], ["Ga", 0.9982, 0.5014, 0.9969], ["Ga", 0.1652, 0.8341, 0.9985], ["Ga", 0.9866, 0.9837, 0.0015], ["Ga", 0.1576, 0.3247, 0.997], ["Ga", 0.3388, 0.6744, 0.9968], ["Ga", 0.3387, 0.1613, 0.9976], ["Ga", 0.4976, 0.5026, 0.9973], ["Ga", 0.6851, 0.8375, 0.002], ["Ga", 0.5044, 0.0004, 0.0063], ["Ga", 0.6647, 0.3388, 0.0065], ["Ga", 0.8287, 0.6833, 0.0018], ["Ga", 0.8281, 0.1634, 0.9975], ["N", 0.1673, 0.6672, 0.0102], ["N", 0.3351, 0.9962, 0.0124], ["N", 0.1644, 0.1568, 0.0093], ["N", 0.3273, 0.4977, 0.0094], ["N", 0.5118, 0.8362, 0.0118], ["N", 0.4952, 0.3347, 0.0118], ["N", 0.6566, 0.6613, 0.014], ["N", 0.8375, 0.0089, 0.0138], ["N", 0.6672, 0.1722, 0.0129], ["N", 0.8321, 0.5095, 0.0106], ["N", 0.0031, 0.8306, 0.014], ["N", 0.994, 0.3325, 0.0104], ["Ga", 0.167, 0.6667, 0.0472], ["Ga", 0.3313, 0.9994, 0.0491], ["Ga", 0.1664, 0.166, 0.0474], ["Ga", 0.3321, 0.4996, 0.0469], ["Ga", 0.5006, 0.8309, 0.0491], ["Ga", 0.4971, 0.334, 0.0489], ["Ga", 0.6646, 0.6649, 0.0497], ["Ga", 0.8342, 0.0018, 0.0496], ["Ga", 0.6687, 0.1672, 0.0501], ["Ga", 0.8364, 0.5036, 0.0488], ["Ga", 0.0013, 0.8335, 0.0497], ["Ga", 0.9998, 0.3335, 0.0473], ["N", 0.0, 0.5, 0.0607], ["N", 0.1667, 0.8333, 0.0607], ["N", 0.0, 0.0, 0.0607], ["N", 0.1667, 0.3333, 0.0607], ["N", 0.3333, 0.6667, 0.0607], ["N", 0.3333, 0.1667, 0.0607], ["N", 0.5, 0.5, 0.0607], ["N", 0.6667, 0.8333, 0.0607], ["N", 0.5, 0.0, 0.0607], ["N", 0.6667, 0.3333, 0.0607], ["N", 0.8333, 0.6667, 0.0607], ["N", 0.8333, 0.1667, 0.0607], ["Ga", 0.0, 0.5, 0.0974], ["Ga", 0.1667, 0.8333, 0.0974], ["Ga", 0.0, 0.0, 0.0974], ["Ga", 0.1667, 0.3333, 0.0974], ["Ga", 0.3333, 0.6667, 0.0974], ["Ga", 0.3333, 0.1667, 0.0974], ["Ga", 0.5, 0.5, 0.0974], ["Ga", 0.6667, 0.8333, 0.0974], ["Ga", 0.5, 0.0, 0.0974], ["Ga", 0.6667, 0.3333, 0.0974], ["Ga", 0.8333, 0.6667, 0.0974], ["Ga", 0.8333, 0.1667, 0.0974], ["N", 0.1667, 0.6667, 0.1094], ["N", 0.3333, 1.0, 0.1094], ["N", 0.1667, 0.1667, 0.1094], ["N", 0.3333, 0.5, 0.1094], ["N", 0.5, 0.8333, 0.1094], ["N", 0.5, 0.3333, 0.1094], ["N", 0.6667, 0.6667, 0.1094], ["N", 0.8333, 1.0, 0.1094], ["N", 0.6667, 0.1667, 0.1094], ["N", 0.8333, 0.5, 0.1094], ["N", 0.0, 0.8333, 0.1094], ["N", 1.0, 0.3333, 0.1094], ["Ga", 0.1667, 0.6667, 0.146], ["Ga", 0.3333, 1.0, 0.146], ["Ga", 0.1667, 0.1667, 0.146], ["Ga", 0.3333, 0.5, 0.146], ["Ga", 0.5, 0.8333, 0.146], ["Ga", 0.5, 0.3333, 0.146], ["Ga", 0.6667, 0.6667, 0.146], ["Ga", 0.8333, 1.0, 0.146], ["Ga", 0.6667, 0.1667, 0.146], ["Ga", 0.8333, 0.5, 0.146], ["Ga", 0.0, 0.8333, 0.146], ["Ga", 1.0, 0.3333, 0.146], ["N", 0.0, 0.5, 0.158], ["N", 0.1667, 0.8333, 0.158], ["N", 0.0, 0.0, 0.158], ["N", 0.1667, 0.3333, 0.158], ["N", 0.3333, 0.6667, 0.158], ["N", 0.3333, 0.1667, 0.158], ["N", 0.5, 0.5, 0.158], ["N", 0.6667, 0.8333, 0.158], ["N", 0.5, 0.0, 0.158], ["N", 0.6667, 0.3333, 0.158], ["N", 0.8333, 0.6667, 0.158], ["N", 0.8333, 0.1667, 0.158], ["Ga", 0.0, 0.5, 0.1947], ["Ga", 0.1667, 0.8333, 0.1947], ["Ga", 0.0, 0.0, 0.1947], ["Ga", 0.1667, 0.3333, 0.1947], ["Ga", 0.3333, 0.6667, 0.1947], ["Ga", 0.3333, 0.1667, 0.1947], ["Ga", 0.5, 0.5, 0.1947], ["Ga", 0.6667, 0.8333, 0.1947], ["Ga", 0.5, 0.0, 0.1947], ["Ga", 0.6667, 0.3333, 0.1947], ["Ga", 0.8333, 0.6667, 0.1947], ["Ga", 0.8333, 0.1667, 0.1947], ["N", 0.1667, 0.6667, 0.2067], ["N", 0.3333, 1.0, 0.2067], ["N", 0.1667, 0.1667, 0.2067], ["N", 0.3333, 0.5, 0.2067], ["N", 0.5, 0.8333, 0.2067], ["N", 0.5, 0.3333, 0.2067], ["N", 0.6667, 0.6667, 0.2067], ["N", 0.8333, 1.0, 0.2067], ["N", 0.6667, 0.1667, 0.2067], ["N", 0.8333, 0.5, 0.2067], ["N", 0.0, 0.8333, 0.2067], ["N", 1.0, 0.3333, 0.2067], ["H", 0.3333, 1.0, 0.2258], ["H", 0.1667, 0.1667, 0.2258], ["H", 0.3333, 0.5, 0.2258], ["H", 0.5, 0.8333, 0.2258], ["H", 0.6667, 0.6667, 0.2258], ["H", 0.6667, 0.1667, 0.2258], ["H", 0.8333, 0.5, 0.2258], ["H", 0.0, 0.8333, 0.2258], ["H", 1.0, 0.3333, 0.2258], ["O", 0.4778, 0.3438, 0.7858], ["Sr", 0.0257, 0.8143, 0.7564], ["Sr", 0.3682, 0.1342, 0.7572], ["Sr", 0.6461, 0.744, 0.9394], ["Sr", 0.2461, 0.2339, 0.6435], ["O", 0.697, 0.8, 0.6753], ["O", 0.9671, 0.4954, 0.9633], ["O", 0.3338, 0.1031, 0.6188], ["O", 0.3598, 0.7868, 0.6187], ["Sr", 0.9435, 0.2995, 0.9399], ["O", 0.7934, 0.7471, 0.8479], ["O", 0.3859, 0.1247, 0.8403], ["Sr", 0.038, 0.1398, 0.762], ["O", 0.1268, 0.0157, 0.7899], ["O", 0.4805, 0.1387, 0.9072], ["Sr", 0.8132, 0.0214, 0.7033], ["O", 0.7705, 0.6687, 0.9124], ["O", 0.6979, 0.136, 0.6748], ["Sr", 0.3706, 0.9257, 0.9414], ["O", 0.7559, 0.3483, 0.841], ["O", 0.3603, 0.4573, 0.6205], ["O", 0.8661, 0.684, 0.7893], ["O", 0.0357, 0.1388, 0.6753], ["Sr", 0.9241, 0.2841, 0.8139], ["Sr", 0.8534, 0.3439, 0.5843], ["O", 0.5543, 0.9699, 0.5611], ["O", 0.5895, 0.2436, 0.7304], ["Sr", 0.1464, 0.3557, 0.7021], ["Sr", 0.1443, 0.6804, 0.5884], ["Sr", 0.4638, 0.1036, 0.5814], ["O", 0.9877, 0.7681, 0.6142], ["O", 0.2563, 0.9061, 0.7321], ["Sr", 0.5684, 0.5802, 0.6465], ["Sr", 0.5815, 0.9089, 0.6449], ["Sr", 0.8635, 0.8797, 0.8086], ["Sr", 0.1756, 0.1162, 0.941], ["O", 0.5338, 0.5293, 0.964], ["Sr", 0.9072, 0.8942, 0.6436], ["O", 0.1122, 0.4227, 0.9057], ["Sr", 0.5761, 0.2253, 0.6457], ["O", 0.1776, 0.7946, 0.9116], ["Sr", 0.7074, 0.1221, 0.759], ["O", 0.3678, 0.4724, 0.677], ["O", 0.0357, 0.7989, 0.6749], ["Sr", 0.9221, 0.243, 0.6444], ["Sr", 0.2818, 0.9944, 0.8818], ["O", 0.8291, 0.8288, 0.9779], ["Sr", 0.2154, 0.2954, 0.8855], ["O", 0.3683, 0.1305, 0.675], ["Sr", 0.2537, 0.9009, 0.6456], ["Sr", 0.3865, 0.8187, 0.7555], ["O", 0.927, 0.583, 0.7308], ["Sr", 0.4921, 0.7489, 0.5839], ["Sr", 0.4841, 0.6925, 0.704], ["O", 0.1992, 0.8787, 0.5625], ["O", 0.1304, 0.2941, 0.9633], ["O", 0.3013, 0.1895, 0.5614], ["Sr", 0.955, 0.8127, 0.8818], ["Sr", 0.2946, 0.393, 0.5789], ["O", 0.962, 0.5498, 0.5591], ["O", 0.4219, 0.4094, 0.8577], ["Sr", 0.1454, 0.0268, 0.701], ["Sr", 0.5343, 0.3374, 0.9366], ["O", 0.7705, 0.1122, 0.9658], ["Sr", 0.7573, 0.6581, 0.5824], ["O", 0.2825, 0.604, 0.5611], ["O", 0.4563, 0.689, 0.9057], ["O", 0.9243, 0.2481, 0.7311], ["Sr", 0.2457, 0.9245, 0.8161], ["Sr", 0.8104, 0.3537, 0.7029], ["O", 0.5843, 0.5615, 0.7292], ["Sr", 0.3076, 0.5094, 0.9389], ["O", 0.0115, 0.1044, 0.6167], ["Sr", 0.5843, 0.6317, 0.8758], ["O", 0.02, 0.4694, 0.6197], ["O", 0.3692, 0.8023, 0.6759], ["O", 0.3407, 0.3286, 0.9211], ["O", 0.9152, 0.2029, 0.559], ["Sr", 0.3721, 0.4587, 0.758], ["Sr", 0.7984, 0.0217, 0.5885], ["Sr", 0.0295, 0.4576, 0.7572], ["O", 0.5832, 0.9202, 0.7294], ["O", 0.8134, 0.3464, 0.783], ["Sr", 0.9839, 0.6892, 0.9397], ["O", 0.7008, 0.1428, 0.617], ["Sr", 0.9307, 0.582, 0.6473], ["O", 0.1496, 0.8703, 0.9658], ["Sr", 0.561, 0.291, 0.869], ["Sr", 0.8094, 0.6976, 0.7043], ["O", 0.2625, 0.5849, 0.7345], ["Sr", 0.3117, 0.2886, 0.8182], ["Sr", 0.1277, 0.0048, 0.5895], ["O", 0.3864, 0.1583, 0.9652], ["O", 0.3786, 0.7284, 0.9644], ["O", 0.1133, 0.7614, 0.8513], ["Sr", 0.1476, 0.691, 0.7029], ["O", 0.1531, 0.3645, 0.7885], ["O", 0.1077, 0.0488, 0.896], ["Sr", 0.5862, 0.2226, 0.8087], ["O", 0.8394, 0.0729, 0.7921], ["O", 0.0337, 0.4694, 0.6773], ["Sr", 0.2186, 0.6449, 0.8864], ["O", 0.7689, 0.8429, 0.558], ["Sr", 0.479, 0.3557, 0.7018], ["Sr", 0.2498, 0.5693, 0.6443], ["Sr", 0.8776, 0.5952, 0.8297], ["O", 0.6846, 0.7848, 0.6157], ["O", 0.5244, 0.5476, 0.5618], ["O", 0.2594, 0.25, 0.7316], ["O", 0.9398, 0.9232, 0.7286], ["O", 0.4437, 0.0022, 0.7853], ["Sr", 0.7108, 0.4819, 0.7612], ["O", 0.6507, 0.3191, 0.5629], ["Sr", 0.4811, 0.0261, 0.7019], ["O", 0.6913, 0.4608, 0.6663]]}, "structure_after_r2scan": {"lattice_angstrom": [[9.567, 5.524, 0.0], [-9.567, 5.524, 0.0], [0.0, 0.0, 53.353]], "sites_fractional": [["Ga", 0.9956, 0.5106, 0.5276], ["Ga", 0.1791, 0.8412, 0.5287], ["Ga", 0.9786, 0.9826, 0.527], ["Ga", 0.1589, 0.3285, 0.5196], ["Ga", 0.3212, 0.6515, 0.5281], ["Ga", 0.33, 0.1683, 0.5283], ["Ga", 0.5084, 0.5062, 0.528], ["Ga", 0.6732, 0.835, 0.5241], ["Ga", 0.5136, 0.9909, 0.5278], ["Ga", 0.6591, 0.3267, 0.5286], ["Ga", 0.8408, 0.6663, 0.5195], ["Ga", 0.8418, 0.1739, 0.527], ["N", 0.1672, 0.6705, 0.5146], ["N", 0.3467, 0.0069, 0.5157], ["N", 0.1537, 0.1555, 0.5149], ["N", 0.334, 0.4931, 0.5141], ["N", 0.4955, 0.8171, 0.5144], ["N", 0.4973, 0.3352, 0.5151], ["N", 0.6732, 0.6697, 0.5134], ["N", 0.8299, 0.0038, 0.5127], ["N", 0.6707, 0.1658, 0.5148], ["N", 0.8238, 0.4922, 0.5128], ["N", 0.0084, 0.8347, 0.5137], ["N", 0.0013, 0.3454, 0.5132], ["Ga", 0.1668, 0.6676, 0.4782], ["Ga", 0.3362, 0.0012, 0.4788], ["Ga", 0.1656, 0.1634, 0.4774], ["Ga", 0.3354, 0.5013, 0.4773], ["Ga", 0.4987, 0.8315, 0.4777], ["Ga", 0.5001, 0.3336, 0.4785], ["Ga", 0.6658, 0.6665, 0.4765], ["Ga", 0.8332, 0.0014, 0.4768], ["Ga", 0.6667, 0.1665, 0.4784], ["Ga", 0.8316, 0.4964, 0.4767], ["Ga", 0.0038, 0.8354, 0.4769], ["Ga", 0.9981, 0.3351, 0.4768], ["N", 0.0, 0.5, 0.4652], ["N", 0.1667, 0.8333, 0.4652], ["N", 0.0, 0.0, 0.4652], ["N", 0.1667, 0.3333, 0.4652], ["N", 0.3333, 0.6667, 0.4652], ["N", 0.3333, 0.1667, 0.4652], ["N", 0.5, 0.5, 0.4652], ["N", 0.6667, 0.8333, 0.4652], ["N", 0.5, 0.0, 0.4652], ["N", 0.6667, 0.3333, 0.4652], ["N", 0.8333, 0.6667, 0.4652], ["N", 0.8333, 0.1667, 0.4652], ["Ga", 0.0, 0.5, 0.4285], ["Ga", 0.1667, 0.8333, 0.4285], ["Ga", 0.0, 0.0, 0.4285], ["Ga", 0.1667, 0.3333, 0.4285], ["Ga", 0.3333, 0.6667, 0.4285], ["Ga", 0.3333, 0.1667, 0.4285], ["Ga", 0.5, 0.5, 0.4285], ["Ga", 0.6667, 0.8333, 0.4285], ["Ga", 0.5, 0.0, 0.4285], ["Ga", 0.6667, 0.3333, 0.4285], ["Ga", 0.8333, 0.6667, 0.4285], ["Ga", 0.8333, 0.1667, 0.4285], ["N", 0.1667, 0.6667, 0.4165], ["N", 0.3333, 1.0, 0.4165], ["N", 0.1667, 0.1667, 0.4165], ["N", 0.3333, 0.5, 0.4165], ["N", 0.5, 0.8333, 0.4165], ["N", 0.5, 0.3333, 0.4165], ["N", 0.6667, 0.6667, 0.4165], ["N", 0.8333, 1.0, 0.4165], ["N", 0.6667, 0.1667, 0.4165], ["N", 0.8333, 0.5, 0.4165], ["N", 0.0, 0.8333, 0.4165], ["N", 1.0, 0.3333, 0.4165], ["Ga", 0.1667, 0.6667, 0.3798], ["Ga", 0.3333, 1.0, 0.3798], ["Ga", 0.1667, 0.1667, 0.3798], ["Ga", 0.3333, 0.5, 0.3798], ["Ga", 0.5, 0.8333, 0.3798], ["Ga", 0.5, 0.3333, 0.3798], ["Ga", 0.6667, 0.6667, 0.3798], ["Ga", 0.8333, 1.0, 0.3798], ["Ga", 0.6667, 0.1667, 0.3798], ["Ga", 0.8333, 0.5, 0.3798], ["Ga", 0.0, 0.8333, 0.3798], ["Ga", 1.0, 0.3333, 0.3798], ["N", 0.0, 0.5, 0.3679], ["N", 0.1667, 0.8333, 0.3679], ["N", 0.0, 0.0, 0.3679], ["N", 0.1667, 0.3333, 0.3679], ["N", 0.3333, 0.6667, 0.3679], ["N", 0.3333, 0.1667, 0.3679], ["N", 0.5, 0.5, 0.3679], ["N", 0.6667, 0.8333, 0.3679], ["N", 0.5, 0.0, 0.3679], ["N", 0.6667, 0.3333, 0.3679], ["N", 0.8333, 0.6667, 0.3679], ["N", 0.8333, 0.1667, 0.3679], ["Ga", 0.0, 0.5, 0.3312], ["Ga", 0.1667, 0.8333, 0.3312], ["Ga", 0.0, 0.0, 0.3312], ["Ga", 0.1667, 0.3333, 0.3312], ["Ga", 0.3333, 0.6667, 0.3312], ["Ga", 0.3333, 0.1667, 0.3312], ["Ga", 0.5, 0.5, 0.3312], ["Ga", 0.6667, 0.8333, 0.3312], ["Ga", 0.5, 0.0, 0.3312], ["Ga", 0.6667, 0.3333, 0.3312], ["Ga", 0.8333, 0.6667, 0.3312], ["Ga", 0.8333, 0.1667, 0.3312], ["N", 0.1667, 0.6667, 0.3192], ["N", 0.3333, 1.0, 0.3192], ["N", 0.1667, 0.1667, 0.3192], ["N", 0.3333, 0.5, 0.3192], ["N", 0.5, 0.8333, 0.3192], ["N", 0.5, 0.3333, 0.3192], ["N", 0.6667, 0.6667, 0.3192], ["N", 0.8333, 1.0, 0.3192], ["N", 0.6667, 0.1667, 0.3192], ["N", 0.8333, 0.5, 0.3192], ["N", 0.0, 0.8333, 0.3192], ["N", 1.0, 0.3333, 0.3192], ["H", 0.3333, 1.0, 0.3001], ["H", 0.1667, 0.1667, 0.3001], ["H", 0.3333, 0.5, 0.3001], ["H", 0.5, 0.8333, 0.3001], ["H", 0.6667, 0.6667, 0.3001], ["H", 0.6667, 0.1667, 0.3001], ["H", 0.8333, 0.5, 0.3001], ["H", 0.0, 0.8333, 0.3001], ["H", 1.0, 0.3333, 0.3001], ["Ga", 0.9981, 0.5019, 0.9969], ["Ga", 0.165, 0.8358, 0.9983], ["Ga", 0.9865, 0.9837, 0.0009], ["Ga", 0.1583, 0.3253, 0.9969], ["Ga", 0.3386, 0.6753, 0.9966], ["Ga", 0.3394, 0.1621, 0.9975], ["Ga", 0.4983, 0.5035, 0.9974], ["Ga", 0.6846, 0.8376, 0.0016], ["Ga", 0.5048, 0.001, 0.0056], ["Ga", 0.6648, 0.3387, 0.006], ["Ga", 0.8285, 0.6836, 0.0015], ["Ga", 0.8289, 0.1634, 0.9976], ["N", 0.1674, 0.6684, 0.0102], ["N", 0.3356, 0.997, 0.0123], ["N", 0.1647, 0.1572, 0.0092], ["N", 0.3278, 0.4988, 0.0094], ["N", 0.5116, 0.8366, 0.0117], ["N", 0.4957, 0.3353, 0.0118], ["N", 0.6572, 0.6623, 0.0139], ["N", 0.8374, 0.008, 0.0137], ["N", 0.6678, 0.1725, 0.0127], ["N", 0.8322, 0.5098, 0.0107], ["N", 0.0024, 0.8312, 0.014], ["N", 0.9949, 0.3332, 0.0105], ["Ga", 0.167, 0.6669, 0.0471], ["Ga", 0.3315, 0.9994, 0.0489], ["Ga", 0.1662, 0.1657, 0.0471], ["Ga", 0.332, 0.4997, 0.0468], ["Ga", 0.5008, 0.8311, 0.0488], ["Ga", 0.4972, 0.3341, 0.0487], ["Ga", 0.6647, 0.6651, 0.0495], ["Ga", 0.8342, 0.0016, 0.0494], ["Ga", 0.6686, 0.1673, 0.0498], ["Ga", 0.8362, 0.5037, 0.0486], ["Ga", 0.0011, 0.8336, 0.0496], ["Ga", 0.9998, 0.3335, 0.0472], ["N", 0.0, 0.5, 0.0607], ["N", 0.1667, 0.8333, 0.0607], ["N", 0.0, 0.0, 0.0607], ["N", 0.1667, 0.3333, 0.0607], ["N", 0.3333, 0.6667, 0.0607], ["N", 0.3333, 0.1667, 0.0607], ["N", 0.5, 0.5, 0.0607], ["N", 0.6667, 0.8333, 0.0607], ["N", 0.5, 0.0, 0.0607], ["N", 0.6667, 0.3333, 0.0607], ["N", 0.8333, 0.6667, 0.0607], ["N", 0.8333, 0.1667, 0.0607], ["Ga", 0.0, 0.5, 0.0974], ["Ga", 0.1667, 0.8333, 0.0974], ["Ga", 0.0, 0.0, 0.0974], ["Ga", 0.1667, 0.3333, 0.0974], ["Ga", 0.3333, 0.6667, 0.0974], ["Ga", 0.3333, 0.1667, 0.0974], ["Ga", 0.5, 0.5, 0.0974], ["Ga", 0.6667, 0.8333, 0.0974], ["Ga", 0.5, 0.0, 0.0974], ["Ga", 0.6667, 0.3333, 0.0974], ["Ga", 0.8333, 0.6667, 0.0974], ["Ga", 0.8333, 0.1667, 0.0974], ["N", 0.1667, 0.6667, 0.1094], ["N", 0.3333, 1.0, 0.1094], ["N", 0.1667, 0.1667, 0.1094], ["N", 0.3333, 0.5, 0.1094], ["N", 0.5, 0.8333, 0.1094], ["N", 0.5, 0.3333, 0.1094], ["N", 0.6667, 0.6667, 0.1094], ["N", 0.8333, 1.0, 0.1094], ["N", 0.6667, 0.1667, 0.1094], ["N", 0.8333, 0.5, 0.1094], ["N", 0.0, 0.8333, 0.1094], ["N", 1.0, 0.3333, 0.1094], ["Ga", 0.1667, 0.6667, 0.146], ["Ga", 0.3333, 1.0, 0.146], ["Ga", 0.1667, 0.1667, 0.146], ["Ga", 0.3333, 0.5, 0.146], ["Ga", 0.5, 0.8333, 0.146], ["Ga", 0.5, 0.3333, 0.146], ["Ga", 0.6667, 0.6667, 0.146], ["Ga", 0.8333, 1.0, 0.146], ["Ga", 0.6667, 0.1667, 0.146], ["Ga", 0.8333, 0.5, 0.146], ["Ga", 0.0, 0.8333, 0.146], ["Ga", 1.0, 0.3333, 0.146], ["N", 0.0, 0.5, 0.158], ["N", 0.1667, 0.8333, 0.158], ["N", 0.0, 0.0, 0.158], ["N", 0.1667, 0.3333, 0.158], ["N", 0.3333, 0.6667, 0.158], ["N", 0.3333, 0.1667, 0.158], ["N", 0.5, 0.5, 0.158], ["N", 0.6667, 0.8333, 0.158], ["N", 0.5, 0.0, 0.158], ["N", 0.6667, 0.3333, 0.158], ["N", 0.8333, 0.6667, 0.158], ["N", 0.8333, 0.1667, 0.158], ["Ga", 0.0, 0.5, 0.1947], ["Ga", 0.1667, 0.8333, 0.1947], ["Ga", 0.0, 0.0, 0.1947], ["Ga", 0.1667, 0.3333, 0.1947], ["Ga", 0.3333, 0.6667, 0.1947], ["Ga", 0.3333, 0.1667, 0.1947], ["Ga", 0.5, 0.5, 0.1947], ["Ga", 0.6667, 0.8333, 0.1947], ["Ga", 0.5, 0.0, 0.1947], ["Ga", 0.6667, 0.3333, 0.1947], ["Ga", 0.8333, 0.6667, 0.1947], ["Ga", 0.8333, 0.1667, 0.1947], ["N", 0.1667, 0.6667, 0.2067], ["N", 0.3333, 1.0, 0.2067], ["N", 0.1667, 0.1667, 0.2067], ["N", 0.3333, 0.5, 0.2067], ["N", 0.5, 0.8333, 0.2067], ["N", 0.5, 0.3333, 0.2067], ["N", 0.6667, 0.6667, 0.2067], ["N", 0.8333, 1.0, 0.2067], ["N", 0.6667, 0.1667, 0.2067], ["N", 0.8333, 0.5, 0.2067], ["N", 0.0, 0.8333, 0.2067], ["N", 1.0, 0.3333, 0.2067], ["H", 0.3333, 1.0, 0.2258], ["H", 0.1667, 0.1667, 0.2258], ["H", 0.3333, 0.5, 0.2258], ["H", 0.5, 0.8333, 0.2258], ["H", 0.6667, 0.6667, 0.2258], ["H", 0.6667, 0.1667, 0.2258], ["H", 0.8333, 0.5, 0.2258], ["H", 0.0, 0.8333, 0.2258], ["H", 1.0, 0.3333, 0.2258], ["O", 0.4673, 0.3272, 0.7847], ["Sr", 0.017, 0.7944, 0.7556], ["Sr", 0.3587, 0.1161, 0.7565], ["Sr", 0.6487, 0.7434, 0.9385], ["Sr", 0.2386, 0.2241, 0.6426], ["O", 0.6849, 0.7831, 0.674], ["O", 0.9644, 0.4949, 0.9635], ["O", 0.3268, 0.0921, 0.6182], ["O", 0.3514, 0.7769, 0.6183], ["Sr", 0.946, 0.3018, 0.9399], ["O", 0.7927, 0.7332, 0.8478], ["O", 0.3806, 0.1188, 0.8396], ["Sr", 0.0276, 0.1181, 0.7609], ["O", 0.1183, 0.9938, 0.7886], ["O", 0.4739, 0.1358, 0.9072], ["Sr", 0.8013, 0.0021, 0.7029], ["O", 0.7685, 0.6596, 0.9123], ["O", 0.6857, 0.116, 0.674], ["Sr", 0.3701, 0.9296, 0.941], ["O", 0.7498, 0.3377, 0.8408], ["O", 0.3559, 0.4544, 0.6195], ["O", 0.8629, 0.6628, 0.7892], ["O", 0.0238, 0.1196, 0.6744], ["Sr", 0.9139, 0.2615, 0.8128], ["Sr", 0.8449, 0.3359, 0.5842], ["O", 0.5607, 0.9581, 0.5598], ["O", 0.5778, 0.2252, 0.7294], ["Sr", 0.1344, 0.3358, 0.7012], ["Sr", 0.1371, 0.6707, 0.5883], ["Sr", 0.4572, 0.0875, 0.5812], ["O", 0.9821, 0.7586, 0.6137], ["O", 0.2459, 0.8866, 0.7316], ["Sr", 0.5612, 0.5678, 0.6458], ["Sr", 0.5739, 0.8965, 0.6452], ["Sr", 0.8581, 0.8601, 0.8076], ["Sr", 0.1795, 0.1172, 0.9404], ["O", 0.5338, 0.5293, 0.964], ["Sr", 0.9022, 0.8857, 0.6435], ["O", 0.1151, 0.4275, 0.9064], ["Sr", 0.5644, 0.2074, 0.6452], ["O", 0.1773, 0.7981, 0.9116], ["Sr", 0.6945, 0.0979, 0.7588], ["O", 0.3561, 0.453, 0.6757], ["O", 0.0243, 0.7819, 0.6743], ["Sr", 0.9125, 0.2309, 0.6442], ["Sr", 0.2762, 0.9929, 0.8813], ["O", 0.8283, 0.8281, 0.9773], ["Sr", 0.2113, 0.2961, 0.8854], ["O", 0.3568, 0.1119, 0.6742], ["Sr", 0.2429, 0.8881, 0.6451], ["Sr", 0.3745, 0.7994, 0.7551], ["O", 0.9138, 0.5627, 0.7298], ["Sr", 0.4803, 0.738, 0.5854], ["Sr", 0.471, 0.6727, 0.7033], ["O", 0.2036, 0.8727, 0.5622], ["O", 0.1326, 0.2952, 0.9632], ["O", 0.302, 0.1832, 0.5616], ["Sr", 0.9521, 0.805, 0.8818], ["Sr", 0.303, 0.3898, 0.578], ["O", 0.9526, 0.5467, 0.5588], ["O", 0.4147, 0.4035, 0.8571], ["Sr", 0.1348, 0.0091, 0.7003], ["Sr", 0.5367, 0.3399, 0.936], ["O", 0.7737, 0.1137, 0.9658], ["Sr", 0.7792, 0.6705, 0.5821], ["O", 0.2776, 0.5949, 0.5608], ["O", 0.4589, 0.6868, 0.9053], ["O", 0.9125, 0.2267, 0.7304], ["Sr", 0.2432, 0.9145, 0.8157], ["Sr", 0.7978, 0.3323, 0.7027], ["O", 0.5724, 0.5419, 0.7282], ["Sr", 0.3102, 0.5111, 0.9386], ["O", 0.0063, 0.0956, 0.6165], ["Sr", 0.5813, 0.625, 0.8751], ["O", 0.0113, 0.4606, 0.6192], ["O", 0.3572, 0.7836, 0.675], ["O", 0.3418, 0.3295, 0.9205], ["O", 0.9116, 0.2009, 0.5586], ["Sr", 0.3598, 0.4389, 0.7567], ["Sr", 0.8025, 0.0168, 0.588], ["Sr", 0.0167, 0.4359, 0.7563], ["O", 0.5696, 0.8995, 0.7285], ["O", 0.8012, 0.3226, 0.782], ["Sr", 0.9842, 0.6894, 0.9397], ["O", 0.6949, 0.131, 0.6159], ["Sr", 0.9207, 0.5677, 0.6473], ["O", 0.1482, 0.8743, 0.9659], ["Sr", 0.5562, 0.2853, 0.8684], ["Sr", 0.7979, 0.6797, 0.7038], ["O", 0.2506, 0.5652, 0.7337], ["Sr", 0.3056, 0.2803, 0.8176], ["Sr", 0.1196, 0.9958, 0.5883], ["O", 0.3913, 0.1602, 0.9653], ["O", 0.3774, 0.7299, 0.9643], ["O", 0.1168, 0.7587, 0.8523], ["Sr", 0.1358, 0.6717, 0.7023], ["O", 0.1401, 0.3444, 0.788], ["O", 0.1014, 0.0473, 0.8958], ["Sr", 0.5808, 0.2132, 0.808], ["O", 0.8318, 0.0507, 0.7913], ["O", 0.021, 0.4495, 0.6765], ["Sr", 0.2228, 0.6495, 0.8867], ["O", 0.8692, 0.8836, 0.5554], ["Sr", 0.4674, 0.3364, 0.7009], ["Sr", 0.2399, 0.5571, 0.644], ["Sr", 0.8801, 0.5829, 0.8301], ["O", 0.6862, 0.7808, 0.6131], ["O", 0.5377, 0.5636, 0.5609], ["O", 0.2477, 0.2305, 0.7306], ["O", 0.9294, 0.9039, 0.7279], ["O", 0.4403, 0.989, 0.7847], ["Sr", 0.7008, 0.4632, 0.7603], ["O", 0.6415, 0.3051, 0.5623], ["Sr", 0.4681, 0.0065, 0.7015], ["O", 0.6781, 0.4431, 0.6647]]}, "definitions": "The barrier for holes is the channel's valence edge less the insulator's, and that for electrons is the insulator's conduction edge less the channel's. By our own rule, the glass's valence edge passes over one filled level for every 20 anions, which in oxides usually puts it 0.2 to 0.7 eV under the highest, and with nitrogen can put it further. Its conduction edge passes over up to as many empty levels that are spread over fewer than ten atoms.", "run_times": ["r²SCAN and HSE06 on the channel's crystal (4 atoms): 11 s on 16 vCPUs (Intel Xeon).", "melt, quench and vibrations of the glass with PET-MAD, 6 runs (100 atoms): 852 to 1,405 s each on 4 vCPUs (AMD EPYC, Intel Xeon).", "r²SCAN relaxation of the glass in the DFT code, 6 runs (100 atoms): 129 to 1,080 s each on 16 vCPUs (AMD EPYC, Intel Xeon).", "levels of the glass in the DFT code, once with HSE06 and twice with dielectric-dependent PBE0, 6 runs (100 atoms): 289 to 394 s each on 16 vCPUs (AMD EPYC, Intel Xeon).", "melt and quench of the insulator on the channel with PET-MAD, 10 runs (283 atoms): 1,301 to 3,777 s each on 16 vCPUs (AMD EPYC).", "r²SCAN relaxation of the stack in the DFT code, 10 runs (373 atoms): 446 to 1,446 s each on 16 vCPUs (AMD EPYC, Intel Xeon)."]}